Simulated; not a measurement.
{"formula": "YZnPO", "space_group": "P4/nmm", "property": "Bader charges", "method": {"name": "r²SCAN, with Bader's analysis of the density", "program": "our DFT code", "known_error": "In our tests on over 100 crystals, our DFT code's and VASP's mean charges of an element differed by 0.01 e in the median, and by about 0.3 e at most, in perchlorates, where our DFT code's match a calculation with all the electrons."}, "notes": ["A Bader charge is not an oxidation state: in a salt it's usually smaller, and in an alloy it also counts how the atoms share the space.", "Our own script averages the atoms' charges, and gives any maximum of the density on a bond between two like atoms of a non-metal or metalloid to those atoms.", "The remaining notes are on the crystal's structure and ground state.", "The gap in r²SCAN is typically 20 to 30% too narrow, by our tests."], "values": {"mean_charges_e": {"Y": 2.16, "Zn": 0.59, "P": -1.33, "O": -1.42}, "mean_basin_volumes_Å3": {"Y": 13.7, "Zn": 12.8, "P": 26.1, "O": 12.8}}, "structure": {"origin_choice": 2, "cell": {"a": 3.882, "c": 8.668}, "sites": [["Y", "2c", 0.25, 0.25, 0.3727], ["Zn", "2a", 0.75, 0.25, 0], ["P", "2c", 0.25, 0.25, 0.8266], ["O", "2b", 0.75, 0.25, 0.5]], "relaxed_in": "r²SCAN", "starting_structure": "a calculated one from the Alexandria database"}, "ground_state": {"method": "r²SCAN", "program": "our DFT code", "energy_above_hull_meV_per_atom": 37, "magnetic_order": "none"}, "notes_on_the_results": {"notes": ["The remaining notes are on the crystal's structure and ground state.", "The crystal lies 37 meV per atom above another structure of this formula, one from the Materials Project in space group R-3m."]}, "run_times": {"this_property": ["Our DFT code, r²SCAN single point with Bader charges (8 atoms, 294 k-points): 10 s on 4 vCPUs (AMD EPYC)."]}}